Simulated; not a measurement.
{"formula": "LaCu4Al6", "space_group": "P-6m2", "property": "relaxed structure and formation energy", "method": {"name": "r²SCAN", "program": "dft", "known_error": "On alloys and other crystals with few anions or none in our tests, it missed measured formation enthalpies by 0.05 eV per atom and volumes by 1.5% on average. Its competing phases and elements may have used one too. Put on one zero, their energies agreed within 0.13 meV per atom in nine of ten, but about one magnetic run in fifty ended in another state."}, "notes": ["A learned potential took the relaxation's first steps, and DFT finished it. No distortion of lower symmetry was looked for, except any that an order of spins or orbitals brings, so the crystal may be unstable against one.", "The hull is built from a list of measured and predicted phases of these elements, in the same method. Most of those were relaxed by a learned potential and then loosely by DFT, which in a few left the potential's cell as it was.", "In our tests the cohesive energies of 22 transition metals missed by 0.4 eV per atom on average, and a compound carries its elements' errors in proportion.", "The states at the Fermi level are averaged over about 0.1 eV.", "A label such as Cu1 counts that element's sites, in the structure's order.", "The formation energy is relative to double hcp La, fcc Cu and fcc Al.", "Our list of phases has no other structure of this formula, so none was compared."], "structure": {"cell": {"a": 7.043, "c": 4.05}, "sites": [["La", "1a", 0, 0, 0], ["Cu", "1c", "1/3", "2/3", 0], ["Cu", "3k", 0.7899, 0.2101, 0.5], ["Al", "3j", 0.5348, 0.4652, 0], ["Al", "3k", 0.2032, 0.7968, 0.5]], "relaxed_in": "r²SCAN", "before_relaxation": {"source": "a calculated one from the Alexandria database", "space_group": "P-6m2", "cell": {"a": 7.113, "c": 4.067}, "sites": [["La", "1a", 0, 0, 0], ["Cu", "1c", "1/3", "2/3", 0], ["Cu", "3k", 0.7909, 0.2091, 0.5], ["Al", "3j", 0.5345, 0.4655, 0], ["Al", "3k", 0.2022, 0.7978, 0.5]]}}, "values": {"formation_energy_eV_per_atom": -0.371, "energy_above_hull_meV_per_atom": 13, "cohesive_energy_eV_per_atom": 4.1, "band_gap_eV": 0.0, "states_at_fermi_level_per_eV_per_atom": 0.25, "unenhanced_sommerfeld_coefficient_mJ_per_K2_per_mol_of_atoms": 0.58, "density_g_per_cm3": 5.3, "volume_Å3_per_atom": 15.82, "magnetic_order": "none", "dimensions_of_bonding": 3, "is_polar": false, "nearest_neighbours_Å": {"Cu–Al": 2.46, "La–Al": 3.2}, "neighbours": {"La": "12 Al (6 at 3.20 and 6 at 3.55 Å) and 6 Cu at 3.27 Å", "Cu1": "9 Al (3 at 2.46 and 6 at 2.57 Å)", "Cu2": "6 Al (2 at 2.52 and 4 at 2.56 Å), 2 Cu at 2.60 Å and 2 La at 3.27 Å", "Al1": "5 Cu (1 at 2.46 and 4 at 2.56 Å), 6 Al (2 at 2.79 and 4 at 2.96 Å) and 2 La at 3.55 Å", "Al2": "4 Cu (2 at 2.52 and 2 at 2.57 Å), 6 Al (2 at 2.75 and 4 at 2.96 Å) and 2 La at 3.20 Å"}, "lowest_mixture_of_other_formulas": [{"formula": "LaCu2Al5", "space_group": "Immm", "share_of_atoms": 0.455, "formation_energy_eV_per_atom": -0.417, "structure_is_from": "Alexandria"}, {"formula": "LaCu6Al5", "space_group": "Fddd", "share_of_atoms": 0.409, "formation_energy_eV_per_atom": -0.406, "structure_is_by_analogy": true}, {"formula": "CuAl2", "space_group": "Fm-3m", "share_of_atoms": 0.136, "formation_energy_eV_per_atom": -0.211, "structure_is_from": "the Materials Project"}], "energy_above_that_mixture_meV_per_atom": 13}, "notes_on_the_results": {"notes": ["The relaxed crystal is itself among the listed phases, one from Alexandria.", "No lower state came from starting with parallel spins."]}, "run_times": {"relaxation_and_ground_state": ["The learned potential PET-MAD, first guess at the structure, which DFT may not use (11 atoms): 16 s on 4 vCPUs (AMD EPYC).", "r²SCAN single point, 5 runs (11 atoms): from 10 s (225 k-points, light settings) to 21 s (588 k-points) on 4 vCPUs (AMD EPYC), summing to 84 s.", "r²SCAN relaxation (11 atoms, 243 k-points, 5 steps): 28 s on 4 vCPUs (AMD EPYC).", "r²SCAN relaxation (11 atoms, 588 k-points, 5 steps): 17 s on 16 vCPUs (AMD EPYC).", "r²SCAN single point with band energies (11 atoms, 360 k-points, bands at 134 k-points): 12 s on 16 vCPUs (AMD EPYC).", "Together these used 16 vCPU-minutes."]}}